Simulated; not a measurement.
{"formula": "Sc2WC3", "space_group": "Pbam", "property": "optical response and colour of a metal", "method": {"name": "r²SCAN", "program": "dft", "known_error": "In our tests on 21 metals, its reflectance near 633 nm missed the measured one by 4 percentage points in the median, but by 19 to 28 in copper, TiN and AuAl₂, and in an earlier test by 38 in VN."}, "notes": ["The spectrum is that of independent particles, without local fields or spin–orbit coupling. The free electrons' damping isn't calculated, but taken as 0.1 eV. The transitions between bands are smeared by 0.1 eV, and their lifetimes, which would smooth peaks and dips, are left out.", "A reflectance is a flat surface's at normal incidence, and the colour is that of its mirror reflection in daylight. They and ε are means over polarisations. The film is free-standing and has that mean ε, and the sunlight is AM1.5G. The sphere is far smaller than the wavelength, and a value for a range is a mean over photon energy.", "The lowest plasmon is taken as the first energy at which ε₁ rises through zero with an ε₂ under 2, or under 5 if that zero is sharp. The strongest peak of energy loss can lie far higher. Over 8 eV ε₁ often grazes zero, so the plasmon can be many eV wide, and another zero could have counted. Its energy hasn't been tested against measurement."], "structure": {"cell": {"a": 5.903, "b": 14.558, "c": 3.343}, "sites": [["Sc", "2a", 0, 0, 0], ["Sc", "2d", 0, 0.5, 0.5], ["Sc", "4g", 0.1341, 0.3195, 0], ["W", "4h", 0.1948, 0.1538, 0.5], ["C", "4g", 0.1734, 0.5883, 0], ["C", "4h", 0.1164, 0.778, 0.5], ["C", "4h", 0.1471, 0.8852, 0.5]], "relaxed_in": "r²SCAN", "starting_structure": "a guess, made by putting other elements into another crystal's structure, and relaxing or resizing it with learned potentials"}, "values": {"unscreened_plasma_energy_of_free_electrons_eV": 2.71, "least_unscreened_plasma_energy_over_polarisations_eV": 1.8, "polarisation_of_plasmon_and_onset": "along c", "lowest_plasmon_eV": 20.22, "interband_onset_eV": null, "reflectance_percent": {"450 nm": 39, "550 nm": 40, "633 nm": 47, "650 nm": 47}, "permittivity_at_633_nm": {"ε1": 1.9, "ε2": 15}, "interband_ε2": {"0.5 eV": 39, "0.75 eV": 31, "1 eV": 28, "1.25 eV": 22, "1.5 eV": 18, "2 eV": 14, "3 eV": 10, "5 eV": 8.7}, "colour_CIELAB": {"L*": 70, "a*": 5, "b*": 3, "C*": 6}, "sunlight_absorbed_by_an_opaque_piece_percent": 51, "daylight_through_a_10_nm_film_percent": 36, "width_of_hyperbolic_range_eV": 0.0, "absorption_of_a_small_sphere_in_water_um2_per_um3": {"400 to 700 nm": 16, "700 to 1350 nm": 6.7}, "mean_interband_ε2_from_800_to_2500_nm": 27}, "ground_state": {"method": "r²SCAN", "program": "dft", "energy_above_hull_meV_per_atom": 92, "magnetic_order": "none"}, "notes_on_the_results": {"notes": ["The free electrons' plasma energy is 2.71 eV (2.8 along a, 1.8 along b and 3.3 along c). The plasmon is given for light polarised along c, where the crystal conducts best. That polarisation's ε₁ first rises through zero at 1.41 eV, but with an ε₂ of 12 that is too damped to count as a plasmon. The lowest zero that is sharp, or has little loss, is the plasmon at 20.22 eV.", "For light polarised along c, the ε₂ of the transitions between bands is already over 1 at 0.3 eV, the lowest energy that is looked at, so no onset is given. A clear window, in which it stays under 1 just above the plasmon, is looked for only where the plasmon lies under 5 eV.", "At 633 nm, by axis, ε is −0.52 + 13i along a, 3.8 + 20i along b and 2.5 + 11i along c. Depending on the polarisation, it reflects 48% along a, 51% along b and 41% along c, a contrast of 10 points.", "The absorption of a small sphere of it in water has no strong, clear peak between 0.5 and 5 eV, but rises to 42 μm² per μm³ by 5 eV. The sphere's plasmon needs ε₁ near −3.5 and a small ε₂.", "From 0.3 eV, the lowest energy that is looked at, to 1.40 eV, ε₁ is negative for one polarisation and positive for another, and that is the widest of several such stretches. But to count as hyperbolic it has to be larger in size than ε₂ in both, and no such range is 0.05 eV wide. Within that stretch it comes nearest at 0.48 eV, where ε is −10 + 50i along a, 24 + 41i along b and −34 + 48i along c."]}, "run_times": {"this_property": ["r²SCAN single point with independent-particle optics (24 atoms, 252 k-points, 126-point k-mesh for the optics, 250 bands, k·p interpolation between the k-points): 60 s on 16 vCPUs (AMD EPYC)."]}}